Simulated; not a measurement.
{"formula": "SrCaPdAg", "space_group": "Amm2", "property": "relaxed structure and formation energy", "method": {"name": "r²SCAN", "program": "dft", "known_error": "On alloys and other crystals with few anions or none in our tests, it missed measured formation enthalpies by 0.05 eV per atom and volumes by 1.5% on average. Its competing phases and elements may have used any of our builds. Put on one zero, their energies agreed within 0.13 meV per atom in nine of ten, but about one magnetic run in fifty ended in another state."}, "notes": ["A learned potential took the relaxation's first steps, and DFT finished it. No distortion of lower symmetry was looked for, except any that an order of spins or orbitals brings, so the crystal may be unstable against one.", "The hull is built from a list of measured and predicted phases of these elements, in the same method. Most of those were relaxed by a learned potential and then loosely by DFT, which in a few left the potential's cell as it was.", "In our tests the cohesive energies of 22 transition metals missed by 0.4 eV per atom on average, and a compound carries its elements' errors in proportion.", "The states at the Fermi level are averaged over about 0.1 eV.", "The formation energy is relative to fcc Sr (ferromagnetic in r²SCAN, unlike the real metal; the moments lower that metal by about 8 meV per Sr atom), fcc Ca, fcc Pd (ferromagnetic in r²SCAN, unlike the real metal; the moments lower that metal by about 10 meV per Pd atom) and fcc Ag.", "Our list of phases has no other structure of this formula, so none was compared."], "structure": {"cell": {"a": 4.558, "b": 4.198, "c": 11.329}, "sites": [["Sr", "2a", 0, 0, 0], ["Ca", "2b", 0.5, 0, 0.2811], ["Pd", "2a", 0, 0, 0.72], ["Ag", "2b", 0.5, 0, 0.5769]], "relaxed_in": "r²SCAN", "before_relaxation": {"source": "a calculated one from the Alexandria database", "space_group": "Amm2", "cell": {"a": 4.612, "b": 4.195, "c": 11.381}, "sites": [["Sr", "2a", 0, 0, 0], ["Ca", "2b", 0.5, 0, 0.281], ["Pd", "2a", 0, 0, 0.7215], ["Ag", "2b", 0.5, 0, 0.5748]]}}, "values": {"formation_energy_eV_per_atom": -0.465, "energy_above_hull_meV_per_atom": 22, "cohesive_energy_eV_per_atom": 3.18, "band_gap_eV": 0.0, "states_at_fermi_level_per_eV_per_atom": 0.44, "unenhanced_sommerfeld_coefficient_mJ_per_K2_per_mol_of_atoms": 1.03, "density_g_per_cm3": 5.24, "volume_Å3_per_atom": 27.09, "magnetic_order": "none", "dimensions_of_bonding": 3, "is_polar": true, "nearest_neighbours_Å": {"Pd–Ag": 2.8, "Ca–Ag": 3.12, "Sr–Pd": 3.17}, "neighbours": {"Sr": "3 Pd (1 at 3.17 and 2 at 3.26 Å), 4 Ag at 3.22 Å and 6 Ca (2 at 3.92 and 4 at 3.97 Å)", "Ca": "3 Ag (2 at 3.12 and 1 at 3.35 Å), 4 Pd at 3.17 Å and 6 Sr (2 at 3.92 and 4 at 3.97 Å)", "Pd": "2 Ag at 2.80 Å (109° apart), 3 Sr (1 at 3.17 and 2 at 3.26 Å) and 4 Ca at 3.17 Å", "Ag": "2 Pd at 2.80 Å (109° apart), 3 Ca (2 at 3.12 and 1 at 3.35 Å) and 4 Sr at 3.22 Å"}, "lowest_mixture_of_other_formulas": [{"formula": "SrAg", "space_group": "Pnma", "share_of_atoms": 0.4, "formation_energy_eV_per_atom": -0.289, "structure_is_from": "the Materials Project"}, {"formula": "Ca2Pd2Ag", "space_group": "Immm", "share_of_atoms": 0.25, "formation_energy_eV_per_atom": -0.609, "structure_is_from": "the Materials Project"}, {"formula": "Sr2Ca3Pd4", "space_group": "P2_1/c", "share_of_atoms": 0.225, "formation_energy_eV_per_atom": -0.632, "structure_is_from": "Alexandria"}, {"formula": "Ca3Pd2", "space_group": "R-3", "share_of_atoms": 0.125, "formation_energy_eV_per_atom": -0.621, "structure_is_from": "the Materials Project"}], "energy_above_that_mixture_meV_per_atom": 22}, "notes_on_the_results": {"notes": ["No lower state came from starting with parallel spins."]}, "run_times": {"relaxation_and_ground_state": ["The learned potential PET-MAD, first guess at the structure, which DFT may not use (4 atoms): 13 s on 4 vCPUs (Intel Xeon).", "r²SCAN single point, 4 runs (4 atoms): from 9 s (96 k-points, spin-polarised) to 15 s (320 k-points, spin-polarised, light settings) on 4 vCPUs (AMD EPYC), summing to 49 s.", "r²SCAN relaxation (4 atoms, 420 k-points, 4 steps): 17 s on 4 vCPUs (AMD EPYC).", "r²SCAN relaxation (4 atoms, 1,944 k-points, 5 steps): 22 s on 16 vCPUs (AMD EPYC).", "r²SCAN single point with band energies (4 atoms, 420 k-points, bands at 318 k-points): 25 s on 4 vCPUs (AMD EPYC).", "Together these used 13 vCPU-minutes."]}}